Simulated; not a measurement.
{"formula": "Pb5Cu2(CO3)(SO4)3(OH)6", "space_group": "Pmn2_1", "property": "relaxed structure and formation energy", "method": {"name": "r²SCAN+rVV10", "program": "dft", "known_error": "On molecular and organic crystals with hydrogen in our tests, none with a Hubbard U, it put 14 formation energies 0.1 eV per atom below their measured enthalpies, and made volumes 5% too small, on average. Its competing phases and elements may have used any of our builds. Put on one zero, their energies agreed within 0.13 meV per atom in nine of ten, but about one magnetic run in fifty ended in another state."}, "notes": ["The values with spin–orbit coupling rest on a further run, with no atom moved and the spins started along c. All the others leave it out. In our tests on four compounds of Pb, formation energies lay 0.12 eV per atom below measured enthalpies on average without the coupling, and 0.03 below with it.", "The hull is built from a list of measured and predicted phases of these elements, in the same method. Most of those were relaxed by a learned potential and then loosely by DFT, which in a few left the potential's cell as it was.", "In our tests the cohesive energies of 22 transition metals missed by 0.4 eV per atom on average, and a compound carries its elements' errors in proportion.", "Without spin–orbit coupling, which lowers free atoms of Tl, Pb, Bi and Po, the cohesive energy is too high.", "A label such as Pb1 counts that element's sites, in the structure's order.", "Our list of phases has no other structure of this formula, so none was compared.", "r²SCAN binds monovalent Cu in oxides too weakly against divalent Cu and the metal, by about 0.1 eV for each Cu atom in our test against measurement. So it makes Cu₂O unstable against CuO and Cu, though the real one is stable.", "Without a U, the gap in r²SCAN+rVV10 of a compound with moments on an open d shell can be several times too narrow.", "r²SCAN+rVV10 can choose the wrong magnetic order, or give one to a crystal that really has none."], "caution": "Some of these results are doubtful; see the notes after them.", "values": {"formation_energy_eV_per_atom": -1.386, "energy_above_hull_meV_per_atom": 6, "cohesive_energy_eV_per_atom": 4.4, "band_gap_eV": 1.9, "gap_is_direct": false, "least_direct_gap_eV": 2.01, "density_g_per_cm3": 5.81, "volume_Å3_per_atom": 12.14, "magnetic_order": "antiferromagnetic", "kind_of_order_is_decided_in_this_method": true, "net_moment_μB_per_formula_unit": 0.0, "formation_energy_with_spin_orbit_eV_per_atom": -1.342, "band_gap_with_spin_orbit_eV": 1.84, "dimensions_of_bonding": 3, "is_polar": true, "nearest_neighbours_Å": {"H–O": 0.97, "C–O": 1.28, "S–O": 1.48, "Cu–O": 1.95, "Pb–O": 2.36}, "neighbours": {"Pb1": "7 O at 2.39 to 2.92 Å [2 more O at 3.10 Å]", "Pb2": "8 O at 2.36 to 2.98 Å [1 more O at 3.51 Å]", "Pb3": "6 O at 2.36 to 2.79 Å [1 more O at 3.03 Å]", "Cu": "6 O (4 at 1.95 to 1.97 and 2 at 2.38 to 2.47 Å) [CuO₆ octahedron, uneven bonds, angles 80 to 105°]", "H1 and H2": "1 O at 0.97 to 0.98 Å, facing 1 O at 1.81 to 1.96 Å (O–H···O 160 to 161°)", "H3": "1 O at 0.97 Å, facing 1 O at 1.73 Å (O–H···O 169°)", "C": "3 O (2 at 1.28 and 1 at 1.29 Å)", "S1 and S2": "4 O at 1.48 to 1.51 Å", "O1": "1 C at 1.29 Å and 1 Pb at 2.39 Å (C–O–Pb 122°)", "O2, O3 and O7": "1 S at 1.48 to 1.51 Å and 3 Pb at 2.63 to 2.98 Å", "O4": "1 C at 1.28 Å and 2 Pb at 2.36 and 2.57 Å", "O5": "1 S at 1.48 Å", "O6": "1 S at 1.50 Å and 2 Pb at 2.52 and 2.80 Å", "O8 and O9": "1 H at 0.97 to 0.98 Å, 1 Cu at 1.95 Å and 2 Pb at 2.36 to 2.41 Å", "O10": "1 S at 1.48 Å and 1 Pb at 2.79 Å (S–O–Pb 106°)", "O11": "1 S at 1.48 Å, 2 Cu at 2.38 and 2.47 Å and 1 Pb at 2.67 Å", "O12": "1 H at 0.97 Å, 2 Cu at 1.95 and 1.97 Å (Cu–O–Cu 113°) and 1 Pb at 2.57 Å"}, "shortest_distances_of_other_pairs_Å": {"Cu–Cu": 3.27, "Pb–Cu": 3.48, "Pb–Pb": 3.61}, "lowest_mixture_of_other_formulas": [{"formula": "PbSO4", "space_group": "Pnma", "share_of_atoms": 0.395, "formation_energy_eV_per_atom": -1.642}, {"formula": "Pb3(CO3)2(OH)2", "space_group": "C2", "share_of_atoms": 0.197, "formation_energy_eV_per_atom": -1.428, "structure_is_from": "our own calculations"}, {"formula": "Pb4Cu(SO4)2(OH)6", "space_group": "P-1", "share_of_atoms": 0.178, "formation_energy_eV_per_atom": -1.351, "structure_is_from": "the Materials Project"}, {"formula": "H2O", "space_group": "R-3", "share_of_atoms": 0.138, "formation_energy_eV_per_atom": -1.067, "structure_is_from": "the Materials Project"}, {"formula": "CuO", "space_group": "C2/c", "share_of_atoms": 0.092, "formation_energy_eV_per_atom": -0.803, "structure_is_from": "the Materials Project"}], "energy_above_that_mixture_meV_per_atom": 6}, "measured": ["Measured at an unlisted temperature: a = 20.085 Å, b = 7.141 Å and c = 6.563 Å (Schofield et al., The Canadian Mineralogist, 2009; COD 9013793). The relaxed volume is 2.0% smaller. In the measured cell, the relaxed fractional coordinates put every atom within 0.12 Å of its measured place.", "Measured: density 5.76 g/cm³ (caledonite).", "Measured: density 5.68 g/cm³ (caledonite, X-ray density from cell).", "Measured: density 5.76 g/cm³ (caledonite, measured specific gravity).", "Measured: volume 12.39 Å³/atom (diffraction)."], "structure": {"cell": {"a": 19.992, "b": 7.056, "c": 6.541}, "sites": [["Pb", "2a", 0, 0.0949, 0], ["Pb", "4b", 0.0991, 0.4127, 0.465], ["Pb", "4b", 0.1629, 0.8906, 0.4272], ["Cu", "4b", 0.2491, 0.4895, 0.2017], ["H", "4b", 0.1326, 0.6285, 0.1182], ["H", "4b", 0.1374, 0.6675, 0.7847], ["H", "4b", 0.2515, 0.2441, 0.4668], ["C", "2a", 0, 0.8426, 0.4195], ["S", "2a", 0, 0.5684, 0.9656], ["S", "4b", 0.1628, 0.1222, 0.9541], ["O", "2a", 0, 0.0151, 0.3559], ["O", "2a", 0, 0.4408, 0.1504], ["O", "2a", 0, 0.4399, 0.7849], ["O", "4b", 0.0551, 0.7547, 0.4534], ["O", "4b", 0.06, 0.6914, 0.9667], ["O", "4b", 0.1157, 0.1818, 0.1197], ["O", "4b", 0.1236, 0.101, 0.7634], ["O", "4b", 0.1609, 0.6026, 0.2368], ["O", "4b", 0.1639, 0.632, 0.6659], ["O", "4b", 0.1939, 0.9409, 1.015], ["O", "4b", 0.2159, 0.2666, 0.9296], ["O", "4b", 0.2263, 0.362, 0.4576]], "relaxed_in": "r²SCAN+rVV10", "before_relaxation": {"source": "a measured one from the Crystallography Open Database", "space_group": "Pmn2_1", "cell": {"a": 20.085, "b": 7.141, "c": 6.563}, "sites": [["Pb", "2a", 0, 0.0933, 0], ["Pb", "4b", 0.1005, 0.4147, 0.4599], ["Pb", "4b", 0.1613, 0.8873, 0.4302], ["Cu", "4b", 0.249, 0.492, 0.1993], ["H", "4b", 0.1334, 0.63, 0.115], ["H", "4b", 0.1365, 0.659, 0.778], ["H", "4b", 0.2488, 0.245, 0.462], ["C", "2a", 0, 0.8428, 0.4185], ["S", "2a", 0, 0.56, 0.958], ["S", "4b", 0.163, 0.1236, 0.949], ["O", "2a", 0, 0.013, 0.357], ["O", "2a", 0, 0.432, 0.1411], ["O", "2a", 0, 0.435, 0.777], ["O", "4b", 0.0541, 0.7555, 0.4471], ["O", "4b", 0.0591, 0.6796, 0.9619], ["O", "4b", 0.1167, 0.1691, 0.1209], ["O", "4b", 0.1248, 0.1093, 0.7639], ["O", "4b", 0.1614, 0.6065, 0.2349], ["O", "4b", 0.1634, 0.6298, 0.664], ["O", "4b", 0.1963, 0.9475, 0.9972], ["O", "4b", 0.2129, 0.2732, 0.9335], ["O", "4b", 0.2268, 0.3618, 0.4533]]}}, "notes_on_the_results": {"notes": ["DFT reaches this structure both by itself and after a learned potential has taken the relaxation's first steps. No distortion of lower symmetry was looked for, except any that an order of spins or orbitals brings, so the crystal may be unstable against one.", "Through its 7 O, Pb1 shares edges with 4 Pb and 3 S, and corners with 2 Pb and 1 C. Through its 8 O, Pb2 shares a face with 1 Pb, edges with 3 Pb and 2 Cu, and corners with 1 Pb, 1 C and 4 S. Through its 6 O, Pb3 shares a face with 1 Pb, edges with 2 Cu, and corners with 2 Pb (Pb–O–Pb 86 to 131°), 1 C and 3 S. Through its 6 O, Cu shares edges with 4 Pb and 2 Cu, and corners with 2 S. Through its 3 O, C shares corners with 5 Pb. Through its 4 O, S1 shares an edge with 1 Pb, and corners with 4 Pb. Through its 4 O, S2 shares an edge with 1 Pb, and corners with 5 Pb and 2 Cu.", "The formation energy is relative to fcc Pb, fcc Cu, H₂ molecules, graphite, orthorhombic S₈ and O₂ molecules.", "The relaxed crystal is itself among the listed phases, one from the Materials Project, and the Materials Project or the COD lists a sample in its space group.", "In rougher runs, whose k-points may differ, another magnetic order lies only 1.7 meV per Cu above the one that is given, and has a gap in r²SCAN+rVV10 that is about 0.4 eV narrower.", "The band gap is indirect, from the zone-boundary point k = (0, 0.5, 0) to the zone-boundary point k = (0.5, 0, 0.5). The least direct gap lies at the zone-boundary point k = (0, 0.5, 0). Here k is in the reciprocal axes of the conventional cell."]}, "run_times": {"relaxation_and_ground_state": ["The learned potential PET-MAD, first guess at the structure, which DFT may not use (76 atoms): 2.2 min on 4 vCPUs (AMD EPYC).", "r²SCAN+rVV10 single point, 18 runs: from 15 s (76 atoms, 12 k-points, light settings) to 1.7 min (152 atoms, 6 k-points, spin-polarised, light settings) on 16 vCPUs, summing to 16 min.", "r²SCAN+rVV10 relaxation, 5 runs (76 atoms, spin-polarised): from 2.2 min (12 k-points, 11 steps) to 5.6 min (50 k-points, 5 steps) on 16 vCPUs (Intel Xeon), summing to 18 min.", "r²SCAN+rVV10 single point with band energies, 4 runs (76 atoms, spin-polarised): from 36 s (9 k-points, bands at 14 k-points) to 6.2 min (50 k-points, bands at 42 k-points) on 16 vCPUs, summing to 13 min.", "r²SCAN+rVV10+SOC single point with band energies (76 atoms, 9 k-points, bands at 14 k-points): 1.7 min on 16 vCPUs (AMD EPYC).", "Together these used 13 vCPU-hours."]}}